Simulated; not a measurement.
{"defect": "interstitial H", "place": "1.0 Å into the Si₀.₇₅Ge₀.₂₅ from interface 1, strained Si₀.₇₅Ge₀.₂₅(001) under SiO₂", "stack": "SiO₂ on strained Si₀.₇₅Ge₀.₂₅(001)", "series": ["interstitial H in a stack of SiO₂ on strained Si₀.₇₅Ge₀.₂₅(001), by its depth at interface 1, strained Si₀.₇₅Ge₀.₂₅(001) under SiO₂"], "model": "The clean cell has 208 atoms and is 10.9 × 10.9 Å in the plane. It repeats 18 Å of Si₀.₇₅Ge₀.₂₅ and 12 Å of amorphous SiO₂, with no vacuum. In the plane the Si₀.₇₅Ge₀.₂₅ has r²SCAN's lattice constant of Si (a = 5.444 Å). The alloy is ordered, but its atoms that bond to the film's anions are all Si, and so are those that bear H. Its band edges are those of a 16-atom cell of another order, which in r²SCAN lay within 0.06 eV (about 10% of the gap) of the mean of six random 64-atom ones. The film is one small, fully bonded network of about 2.2 g/cm³, which stands in for the glass. The channel's atoms with one, two and three bonds to O number 2, 5 and 2 at interface 1, and 2, 5 and 0 at interface 2. The cell has the bonds of a model of SiO₂ on Si(001). That is one of 48 networks that were annealed by switching bonds under a model of springs, with six H atoms on chosen sorts of site. The learned potential PET-MAD relaxed the lowest, and r²SCAN chose among eight for a low energy, a clean gap, a small field in the channel and a usual density. The cell was aged until 47 anneals and pushes with PET-MAD proposed nothing that r²SCAN put 0.01 eV lower. r²SCAN then relaxed its atoms and its period. A real interface has many local structures, and this is only one. The disorder of so small a cell leaves a built-in field of about 0.5 V/nm in the film, in HSE06, which shifts its levels with depth. The alloy's order has two planes of pure Si and two of half Ge in turn, which a trend with depth will follow. The three planes beside interface 2 have no Ge.", "method": "Plane-wave PAW DFT in our DFT code, with waves that fade out about a cutoff of 510 eV and end at 561, the one k-point (¼, ¼, ¼) and 0.01 eV of Gaussian smearing. The meta-GGA r²SCAN and the screened hybrid HSE06 each relaxed all the atoms, at a fixed lattice. The learned potential PET-MAD, which knows no charge, relaxed 72 starts near this site and proposed 27 forms. Rough neutral single points, and then the relaxed states' orbitals, suggested which charges could be stable with the Fermi level between about -1.6 and 2.5 eV on HSE06's scale below. No charge past ±4 was tried, nor past ±2 in a cell that differs from the clean one only by an O atom or an added H. r²SCAN relaxed the likeliest forms, and some that were built by rule, with the charge +1, 0 or −1. In each charge that it held, it also relaxed any new form among the lowest two that another learned potential found from those forms and 32 or more distortions. That search had two rounds, whose starts and forms are counted together, repeats included. The second had more and other distortions, and handed up to twice as many forms to r²SCAN. HSE06 relaxed the lowest of them and further starts, with the charge +1, 0 or −1. Each charge's lowest state was then solved again, in every functional, with a free spin and a search for lower electronic states. A charge counts only if it stays at the defect. Its periodic images are removed by this study's own solution of Komsa and Pasquarello's model, with a Gaussian charge and a fitted dipole between layers of calculated permittivity, lined up at the far atoms. As a check, HSE06 relaxed each state again in a cell of twice the area, without that search. A layer's band edges are calculated apart, in the same functional on a k-mesh, and lined up by the potential at its inner atoms. They are the bulk material's, and lack a thin layer's confinement, though a monolayer's are those of the lone sheet. A crystal's have r²SCAN's shift from spin–orbit coupling, which nothing else has, and a glass's lie in the tails of its bands. No energy has vibrations or temperature.", "known_errors": "Against 10 measured levels of dangling bonds at Si and SiC under SiO₂, HSE06 was 0.58 eV off on average (28% of the gap). That failed our check, as it did no better between like cases than predicting no change. On Si its +1/0 levels were on average 0.31 eV too low (28%), and its 0/−1 levels 0.13 eV too high (12%). On SiC those of a C adatom over a second-layer C, which may not be the measured centre, were 2.01 eV too high (62%). Against 46 measured levels of main-group defects in bulk crystals, placed in the middle of such stacks' channels, HSE06 gave a value for 43, and was 0.13 eV off on average (7% of the gap). That missed our marks, but beat predicting no change between like cases. Against 24 measured levels of transition metals placed likewise, HSE06 was 0.18 eV off on average (13% of the gap). That passed our check. Against 9 measured levels in insulators, which are less surely assigned, HSE06 gave a value for 7, and was 0.54 eV off on average (8% of the insulator's calculated gap), mostly too low. That missed our marks, but beat predicting no change between like cases. Against 36 measured valence offsets at insulators, HSE06 was 0.73 eV off on average (36% of their size), mostly too low. That missed our marks, but beat predicting no change between like cases. HSE06's isotropic hyperfine couplings were a median of 22% from 9 measured ones. That missed our marks, but beat predicting no change between like cases. A 4×4 k-mesh moved r²SCAN's formation energies of seven defects by up to 0.03 eV (about 1%) in a stack on Si that is 12 Å wide, and a Si vacancy's by 0.18 eV (about 5%) in one of 11 Å. The search for forms had one round unless the method says two, and it can miss a lower one, above all in a glass. After one round, a harder search put some charge over 0.1 eV lower in r²SCAN in 18 of 70 random defects, by 0.55 eV on average (19% of those formation energies) and up to 1.3. After two, a third round did so in 8 of 50 others, by 0.47 eV on average (23% of those formation energies) and up to 1.0. A state with fewer than two unpaired electrons had our DFT code's light search for lower electronic states, and its standard one lowered none of 180 such states. In 139 defects, VASP's r²SCAN levels on the same structures differed by 0.02 eV on average (0.8% of the first layer's HSE06 gap).", "conventions": "Edges, levels and orbitals count from each functional's own valence edge of Si₀.₇₅Ge₀.₂₅, where that layer comes nearest to the defect. A formation energy has the Fermi level there, and exchanges atoms with H₂ molecules. Atoms keep their numbers in the clean stack. The near atoms' places count from the defect's centre, with z across the layers. Each is at its periodic image nearest that, so a bond may cross the cell's edge. An IAO charge is an atom's charge in our DFT code's intrinsic atomic orbitals. A distortion includes any shift of whole layers against each other, which so small a cell can exaggerate.", "band_edges_eV": {"HSE06": {"Si₀.₇₅Ge₀.₂₅": {"valence": 0.0, "conduction": 0.91}, "amorphous SiO₂": {"valence": -3.74, "conduction": 3.73}}, "HISS": {"Si₀.₇₅Ge₀.₂₅": {"valence": 0.0, "conduction": 1.17}, "amorphous SiO₂": {"valence": -4.27, "conduction": 4.28}}, "TASK": {"Si₀.₇₅Ge₀.₂₅": {"valence": 0.0, "conduction": 0.84}, "amorphous SiO₂": {"valence": -3.57, "conduction": 4.93}}, "r²SCAN": {"Si₀.₇₅Ge₀.₂₅": {"valence": 0.0, "conduction": 0.57}, "amorphous SiO₂": {"valence": -3.14, "conduction": 3.22}}, "G₀W₀ from HSE06, in the bulk crystal, on HSE06's scale, with no like correction to the defect's levels": {"known_error": "G₀W₀'s edges aren't shown to be better than the hybrids'. It has no vertex terms or vibrations, its gap of Si is 1.41 eV, or 26% over the 1.12 measured at room temperature, and a start from r²SCAN made seven crystals' gaps 6 to 15% narrower.", "Si₀.₇₅Ge₀.₂₅": {"valence": -0.55, "conduction": 0.63}}}, "lowest held charges as the Fermi level rises through the gap of Si₀.₇₅Ge₀.₂₅": {"HSE06": ["+1", "0", "−1"], "HISS": ["+1", "0", "−1"], "TASK": ["0", "−1"], "r²SCAN": ["+1", "0", "−1"]}, "charge_transition_levels": [{"charges": "+1/0", "eV": {"HSE06": 0.39, "HISS": 0.51, "TASK": -0.13, "r²SCAN": 0.07}, "against Si₀.₇₅Ge₀.₂₅": {"in the gap": ["HSE06", "HISS", "r²SCAN"], "under the valence edge": ["TASK"]}, "in_HSE06": {"both_charges_can_be_the_lowest": true, "mass_weighted_distortion_angstrom_root_u": 11.5, "note": "The two charges differ in their bonds, so the distortion and any relaxation energy include that rebonding, which may have a barrier.", "from the edges of Si₀.₇₅Ge₀.₂₅, eV": {"over_valence": 0.39, "under_conduction": 0.52}, "from the edges of amorphous SiO₂, eV": {"over_valence": 4.13, "under_conduction": 3.34}, "at the fixed atoms of charge 0": {"vertical_level_eV": -0.17, "relaxation_energy_eV": 0.55}, "eV in a cell of twice the area": 0.46}}, {"charges": "0/−1", "eV": {"HSE06": 0.72, "HISS": 1.0, "TASK": 0.5, "r²SCAN": 0.45}, "against Si₀.₇₅Ge₀.₂₅": {"in the gap": ["HSE06", "HISS", "TASK", "r²SCAN"]}, "in_HSE06": {"both_charges_can_be_the_lowest": true, "from the edges of Si₀.₇₅Ge₀.₂₅, eV": {"over_valence": 0.72, "under_conduction": 0.19}, "from the edges of amorphous SiO₂, eV": {"over_valence": 4.46, "under_conduction": 3.01}, "at the fixed atoms of charge 0": {"vertical_level_eV": 0.89, "relaxation_energy_eV": 0.17}, "at the fixed atoms of charge −1": {"vertical_level_eV": 0.47, "relaxation_energy_eV": 0.25}, "eV in a cell of twice the area": 0.74}}], "U = E(q+1) + E(q−1) − 2E(q), in eV, by q": {"0": {"HSE06": 0.33, "HISS": 0.49, "TASK": 0.63, "r²SCAN": 0.38}}, "charge_states": [{"charge": "+1", "formation_energy_eV": {"HSE06": 0.67, "HISS": 0.51, "r²SCAN": 0.96}, "in_HSE06": {"net_spin_moment_mu_B": 0, "atoms": [{"atom": "H209", "bonds_angstrom": {"Ge103": 1.541}, "iao_charge": -0.09}, {"atom": "Si89", "bonds_angstrom": {"O107": 1.808, "Si83": 2.29, "Si86": 2.301, "Si96": 2.365}, "bond_angles_degrees": [93.2, 103.8, 107.0, 108.0, 114.9, 125.2], "iao_charge": 0.39, "iao_charge_in_the_clean_stack": 0.47}, {"atom": "Si104", "bonds_angstrom": {"O196": 1.6, "O144": 1.61, "O107": 1.779, "Si96": 2.316}, "bond_angles_degrees": [95.7, 101.4, 110.0, 113.3, 114.0, 119.2], "iao_charge": 1.43, "iao_charge_in_the_clean_stack": 1.03}, {"atom": "Si96", "bonds_angstrom": {"Si104": 2.316, "Si87": 2.353, "Si88": 2.362, "Si89": 2.365}, "bond_angles_degrees": [71.5, 106.3, 107.4, 111.3, 115.5, 130.9], "iao_charge": -0.12, "iao_charge_in_the_clean_stack": -0.08}, {"atom": "Ge103", "bonds_angstrom": {"H209": 1.541, "Si105": 2.372, "Si125": 2.409, "Ge95": 2.537}, "bond_angles_degrees": [102.4, 104.0, 107.5, 109.1, 112.9, 120.0], "iao_charge": -0.15, "iao_charge_in_the_clean_stack": -0.24}], "new_bonds_angstrom": {"Si89–Si96": 2.36, "Ge103–H209": 1.54, "Si104–O107": 1.78}, "broken_bonds_angstrom": {"Si89–Si104": 2.74, "Si96–Ge103": 3.77}, "largest_move_of_a_host_atom_angstrom": {"within 5 Å": 1.61, "beyond": 1.25}, "included_correction_for_periodic_images_eV": 0.06, "near_atoms_angstrom": {"Ge103": [-0.02, 0.31, 0.79], "H209": [1.05, 1.1, 0.02], "Ge95": [-1.09, -1.08, -1.05], "Si125": [1.2, -0.76, 2.56], "Si105": [-1.54, 1.84, 1.78], "O152": [0.74, -2.31, 2.31], "Si96": [2.24, 2.15, -1.6], "Si84": [-2.43, 0.21, -2.55], "Si85": [0.25, -2.53, -2.46], "Si98": [-2.72, -2.29, 0.2], "O191": [2.76, -0.32, 2.27], "O203": [-1.84, -2.75, 1.49], "O200": [-2.26, 0.88, 2.89], "Si87": [0.28, 2.97, -2.6], "Si88": [3.08, 0.14, -2.52], "Si100": [-2.77, 2.9, 0.15], "O208": [-3.86, -1.22, 0.73], "Si104": [2.63, 3.16, 0.44], "O196": [3.15, 2.27, 1.67], "O144": [1.52, 4.24, 0.86], "Si89": [3.89, 3.81, -1.9], "O107": [3.94, 4.22, -0.14], "Si83": [-5.13, 2.77, -2.7], "Si86": [2.88, -5.24, -2.86]}}, "change of HSE06's formation energy in a cell of twice the area, eV": -0.02, "higher_forms_without_the_electronic_search": {"HSE06": [{"eV_higher": 0.21, "net_spin_moment_mu_B": 0, "new_bonds_angstrom": {"Si96–H209": 1.57, "Si104–H209": 1.61}, "broken_bonds_angstrom": {"Si96–Si104": 3.0}}], "r²SCAN": [{"eV_higher": 0.09, "net_spin_moment_mu_B": 0, "new_bonds_angstrom": {"Si96–H209": 1.57, "Si104–H209": 1.61}, "broken_bonds_angstrom": {"Si96–Si104": 3.03}}, {"eV_higher": 0.13, "net_spin_moment_mu_B": 0, "new_bonds_angstrom": {"Si97–H109": 1.57, "Si102–H209": 1.48}, "broken_bonds_angstrom": {"Si97–Si102": 2.99}}, {"eV_higher": 0.27, "net_spin_moment_mu_B": 0, "new_bonds_angstrom": {"Si85–H209": 1.62, "Ge95–H209": 1.69}, "broken_bonds_angstrom": {"Si85–Ge95": 3.22}}, {"eV_higher": 0.32, "net_spin_moment_mu_B": 0, "new_bonds_angstrom": {"Si88–H209": 1.64, "Si96–H209": 1.59}, "broken_bonds_angstrom": {"Si88–Si96": 3.19}}, {"eV_higher": 0.38, "net_spin_moment_mu_B": 0, "new_bonds_angstrom": {"Si96–H209": 1.64, "Ge103–H209": 1.65}, "broken_bonds_angstrom": {"Si96–Ge103": 3.06}}, {"eV_higher": 0.42, "net_spin_moment_mu_B": 0, "new_bonds_angstrom": {"Si88–H209": 1.62, "Ge91–H209": 1.66}, "broken_bonds_angstrom": {"Si88–Ge91": 3.17}}, {"eV_higher": 1.08, "net_spin_moment_mu_B": 0, "new_bonds_angstrom": {"Si102–H209": 1.52}}]}}, {"charge": "0", "formation_energy_eV": {"HSE06": 1.06, "HISS": 1.01, "r²SCAN": 1.03}, "in_HSE06": {"net_spin_moment_mu_B": 1, "atoms": [{"atom": "H209", "bonds_angstrom": {"Ge103": 1.59}, "iao_charge": -0.05}, {"atom": "Ge95", "bonds_angstrom": {"Si98": 2.347, "Si84": 2.352, "Si85": 2.363}, "bond_angles_degrees": [104.2, 114.7, 115.1], "iao_charge": -0.19, "iao_charge_in_the_clean_stack": -0.18}, {"atom": "Si89", "bonds_angstrom": {"O107": 1.644, "Si83": 2.313, "Si86": 2.314, "Si96": 2.383}, "bond_angles_degrees": [103.7, 104.8, 106.0, 110.8, 114.4, 116.8], "iao_charge": 0.56, "iao_charge_in_the_clean_stack": 0.47}, {"atom": "Si104", "bonds_angstrom": {"O196": 1.638, "O144": 1.652, "Si96": 2.312, "Ge103": 2.349}, "bond_angles_degrees": [104.4, 105.5, 107.1, 110.5, 112.8, 116.6], "iao_charge": 1.09, "iao_charge_in_the_clean_stack": 1.03}, {"atom": "Ge103", "bonds_angstrom": {"H209": 1.59, "Si105": 2.313, "Si104": 2.349, "Si125": 2.354}, "bond_angles_degrees": [104.5, 105.2, 107.1, 107.3, 108.3, 123.1], "iao_charge": -0.32, "iao_charge_in_the_clean_stack": -0.24}, {"atom": "Si96", "bonds_angstrom": {"Si104": 2.312, "Si87": 2.356, "Si88": 2.358, "Si89": 2.383}, "bond_angles_degrees": [92.7, 104.5, 108.0, 109.6, 113.7, 125.5], "iao_charge": -0.16, "iao_charge_in_the_clean_stack": -0.08}], "new_bonds_angstrom": {"Si89–Si96": 2.38, "Ge103–Si104": 2.35, "Ge103–H209": 1.59}, "broken_bonds_angstrom": {"Si89–Si104": 3.4, "Ge95–Ge103": 3.66, "Si96–Ge103": 3.71}, "largest_move_of_a_host_atom_angstrom": {"within 5 Å": 1.15, "beyond": 1.27}, "hirshfeld_spins": {"Ge95": 0.4, "Ge103": 0.12}, "hyperfine_couplings_MHz": [{"atom": "Ge95", "isotope": "Ge-73", "isotropic": -118.0, "principal_values": [-164.2, -95.3, -94.7]}, {"atom": "Ge103", "isotope": "Ge-73", "isotropic": -41.1, "principal_values": [-58.0, -32.8, -32.5]}, {"atom": "Si77", "isotope": "Si-29", "isotropic": -50.8, "principal_values": [-57.7, -48.4, -46.2]}, {"atom": "H209", "isotope": "H-1", "isotropic": -43.3, "principal_values": [-57.4, -57.1, -15.3]}], "localised_orbitals": [{"eV": 0.92, "spin": "down", "filling": 0.0, "share_on_the_near_atoms": 0.59, "largest_shares": {"Ge95": 0.25, "H209": 0.09, "Ge103": 0.07, "Si85": 0.04}}], "included_correction_for_periodic_images_eV": 0.0, "near_atoms_angstrom": {"H209": [0.0, 0.0, 0.0], "Ge103": [0.3, 0.84, 1.32], "Ge95": [-1.09, -1.21, -1.37], "Si125": [1.36, -0.69, 2.76], "Si104": [1.88, 2.45, 0.67], "Si105": [-1.64, 1.97, 1.88], "O152": [0.77, -2.18, 2.38], "Si98": [-2.58, -2.25, 0.11], "Si96": [2.24, 2.1, -1.58], "O203": [-1.69, -2.72, 1.39], "Si84": [-2.46, 0.16, -2.7], "Si85": [0.3, -2.69, -2.59], "O191": [2.94, -0.42, 2.42], "Si87": [0.29, 2.92, -2.63], "O200": [-2.42, 1.03, 2.97], "Si100": [-2.75, 2.85, 0.05], "O208": [-3.73, -1.2, 0.65], "Si88": [3.06, 0.11, -2.55], "O196": [3.2, 2.12, 1.59], "O144": [1.44, 4.03, 0.85], "Si89": [3.91, 3.8, -1.7], "O107": [4.23, 4.4, -0.2], "Si83": [-5.19, 2.74, -2.71], "Si86": [2.92, -5.37, -2.88]}}, "change of HSE06's formation energy in a cell of twice the area, eV": 0.06, "higher_forms_without_the_electronic_search": {"r²SCAN": [{"eV_higher": 0.58, "net_spin_moment_mu_B": 1, "new_bonds_angstrom": {"Si97–H109": 1.47, "Si102–H209": 1.5}, "broken_bonds_angstrom": {"Si97–Si102": 3.51, "Si102–H109": 2.17}}, {"eV_higher": 0.63, "net_spin_moment_mu_B": 1, "new_bonds_angstrom": {"Si102–H209": 1.52}, "broken_bonds_angstrom": {"Si97–Si102": 2.72}}, {"eV_higher": 0.67, "net_spin_moment_mu_B": 1, "new_bonds_angstrom": {"Si88–H209": 1.68, "Si96–H209": 1.62}, "broken_bonds_angstrom": {"Si88–Si96": 3.29}}, {"eV_higher": 0.77, "net_spin_moment_mu_B": 1, "new_bonds_angstrom": {"Si80–H209": 1.58, "Si88–H209": 1.73}, "broken_bonds_angstrom": {"Si80–Si88": 3.3}}]}}, {"charge": "−1", "formation_energy_eV": {"HSE06": 1.78, "HISS": 2.01, "r²SCAN": 1.48}, "in_HSE06": {"net_spin_moment_mu_B": 0, "atoms": [{"atom": "H209", "bonds_angstrom": {"Ge103": 1.565}, "iao_charge": -0.01}, {"atom": "Si89", "bonds_angstrom": {"O107": 1.645, "Si83": 2.316, "Si86": 2.317, "Si96": 2.389}, "bond_angles_degrees": [104.1, 104.7, 105.7, 111.3, 113.7, 117.0], "iao_charge": 0.56, "iao_charge_in_the_clean_stack": 0.47}, {"atom": "Si104", "bonds_angstrom": {"O196": 1.644, "O144": 1.654, "Ge103": 2.32, "Si96": 2.328}, "bond_angles_degrees": [104.7, 106.1, 106.8, 110.9, 112.1, 116.1], "iao_charge": 1.09, "iao_charge_in_the_clean_stack": 1.03}, {"atom": "Ge95", "bonds_angstrom": {"Si98": 2.357, "Si84": 2.359, "Si85": 2.365}, "bond_angles_degrees": [97.2, 106.9, 107.8], "iao_charge": -0.43, "iao_charge_in_the_clean_stack": -0.18}, {"atom": "Ge103", "bonds_angstrom": {"H209": 1.565, "Si105": 2.296, "Si104": 2.32, "Si125": 2.326}, "bond_angles_degrees": [100.2, 100.8, 104.9, 110.2, 110.4, 126.5], "iao_charge": -0.39, "iao_charge_in_the_clean_stack": -0.24}, {"atom": "Si96", "bonds_angstrom": {"Si104": 2.328, "Si87": 2.358, "Si88": 2.367, "Si89": 2.389}, "bond_angles_degrees": [91.4, 106.1, 107.9, 109.2, 112.3, 127.1], "iao_charge": -0.16, "iao_charge_in_the_clean_stack": -0.08}], "new_bonds_angstrom": {"Si89–Si96": 2.39, "Ge103–Si104": 2.32, "Ge103–H209": 1.57}, "broken_bonds_angstrom": {"Si89–Si104": 3.38, "Ge95–Ge103": 3.65, "Si96–Ge103": 3.71}, "largest_move_of_a_host_atom_angstrom": {"within 5 Å": 1.1, "beyond": 1.22}, "localised_orbitals": [{"eV": 0.52, "spin": "both", "filling": 1.0, "share_on_the_near_atoms": 0.68, "largest_shares": {"Ge95": 0.29, "H209": 0.1, "Ge103": 0.07, "Si85": 0.06}}], "included_correction_for_periodic_images_eV": 0.0, "near_atoms_angstrom": {"H209": [0.13, 0.14, 0.17], "Ge103": [0.37, 0.97, 1.47], "Ge95": [-0.91, -1.06, -1.28], "Si125": [1.4, -0.64, 2.8], "Si105": [-1.63, 2.01, 1.88], "Si104": [1.93, 2.52, 0.72], "O152": [0.77, -2.1, 2.4], "Si98": [-2.5, -2.2, 0.03], "Si96": [2.23, 2.09, -1.55], "O203": [-1.67, -2.71, 1.37], "Si84": [-2.45, 0.06, -2.69], "Si85": [0.21, -2.69, -2.58], "O191": [2.98, -0.38, 2.44], "Si87": [0.28, 2.9, -2.62], "Si100": [-2.74, 2.82, 0.01], "O208": [-3.69, -1.2, 0.62], "Si88": [3.03, 0.1, -2.53], "O200": [-2.41, 1.05, 2.97], "O196": [3.3, 2.17, 1.56], "O144": [1.51, 4.11, 0.86], "Si89": [3.91, 3.78, -1.71], "O107": [4.27, 4.41, -0.23], "Si83": [-5.2, 2.71, -2.72], "Si86": [2.9, -5.39, -2.89]}}, "change of HSE06's formation energy in a cell of twice the area, eV": 0.08, "higher_forms_without_the_electronic_search": {"r²SCAN": [{"eV_higher": 0.3, "net_spin_moment_mu_B": 0, "new_bonds_angstrom": {"Si88–H209": 1.59}}, {"eV_higher": 0.34, "net_spin_moment_mu_B": 0, "new_bonds_angstrom": {"Si85–H209": 1.59}, "broken_bonds_angstrom": {"Si77–Si85": 2.69}}, {"eV_higher": 0.46, "net_spin_moment_mu_B": 0, "new_bonds_angstrom": {"Si102–H209": 1.6}}, {"eV_higher": 0.67, "net_spin_moment_mu_B": 0, "new_bonds_angstrom": {"Si97–H109": 1.46, "Si102–H209": 1.54}, "broken_bonds_angstrom": {"Si97–Si102": 3.28, "Si102–H109": 2.25}}]}}], "agreement_of_the_functionals": {"formation_energies_of_one_sign": "3 of 3"}, "run_times": ["r²SCAN relaxation in our DFT code (208 atoms): 37 s on 16 vCPUs (AMD EPYC).", "search of the defect's forms with the learned potential PET-MAD, 2 runs (209 atoms): 408 to 558 s each on 16 vCPUs (AMD EPYC).", "r²SCAN single point with a search for lower states in our DFT code (208 atoms): 97 s on 16 vCPUs (AMD EPYC).", "r²SCAN rough single points on the proposed forms in our DFT code, 7 runs (209 atoms): 24 to 104 s each on 16 vCPUs (AMD EPYC 9755, Intel Xeon 6975P-C).", "r²SCAN relaxation in our DFT code, 38 runs (208 to 209 atoms): 10 to 27 s each on one H100.", "relaxations with a learned potential, and not DFT, 6 runs (209 atoms): 4 to 16 s each on one shared H100.", "r²SCAN single point with a search for lower states in our DFT code, 6 runs (209 atoms): 10 to 13 s each on one H100.", "HSE06 relaxation in our DFT code (208 atoms): 221 s on 16 vCPUs (AMD EPYC).", "HSE06 single point with a search for lower states in our DFT code, 7 runs (208 to 209 atoms): 28 to 34 s each on one H100.", "HSE06 relaxation in our DFT code, 7 runs (209 to 417 atoms): 14 to 70 s each on one H100.", "HISS single point with a search for lower states in our DFT code, 3 runs (209 atoms): 44 to 48 s each on one H100.", "HISS single point with a search for lower states in our DFT code (208 atoms): 58 s on one H200.", "TASK single point with a search for lower states in our DFT code, 3 runs (209 atoms): 11 to 13 s each on one H100.", "TASK single point with a search for lower states in our DFT code (208 atoms): 91 s on 16 vCPUs (AMD EPYC).", "HSE06 relaxation in our DFT code (416 atoms): 40 s on one H200."]}